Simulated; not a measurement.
{"formula": "HfIrAu", "space_group": "I4mm", "property": "Mössbauer parameters", "of": {"nucleus": "193Ir"}, "method": {"name": "r²SCAN", "program": "dft", "known_error": "These runs use's own PAW data, which differ from the ground state's."}, "notes": ["Spin–orbit coupling is left out, which can move the gradients at and beside Hf, Ir and Au. In our tests it moved some heavy elements' by next to nothing, and Bi's in Bi₂Se₃ by over half.", "The line was fitted to shifts from −2.26 to +0.26 mm/s, so one outside that range may be further off."], "values": {"sites": {"Ir": {"isomer_shift_mm_per_s": 0.33, "quadrupole_splitting_mm_per_s": -5.58, "Vzz_1e21_V_per_m2": -36.2, "asymmetry": 0, "Vzz_axis": "along c (towards a neighbouring Au)"}}}, "structure": {"cell": {"a": 3.429, "c": 8.913}, "sites": [["Hf", "2a", 0, 0, 0], ["Ir", "2a", 0, 0, 0.3561], ["Au", "2a", 0, 0, 0.6753]], "relaxed_in": "r²SCAN", "starting_structure": "a calculated one from the Alexandria database"}, "ground_state": {"method": "r²SCAN", "program": "dft", "energy_above_hull_meV_per_atom": 99, "magnetic_order": "none"}, "notes_on_the_results": {"notes": ["The parameters are for atoms at rest. Velocities are for the γ ray of 73 keV. The splitting has the sign of eQVzz, for the ground level's tabulated quadrupole moment Q of +751 mb (Stone, IAEA, INDC(NDS)-0833, 2021).", "By Löwdin's projections in the DFT code, Ir's d orbitals hold 8.12 electrons, and dxy + dx²−y² − (dxz + dyz)/2 − dz² is −0.21, with z along the axis of Vzz. These counts move charge from anions to cations, so they compare only between sites with like neighbours, and to about 0.03 electron. A positive imbalance makes Vzz more positive, but uneven p orbitals, which aren't counted, often outweigh it.", "The isomer shift is against Ir metal, from the density at the nucleus by a straight line that is fitted to the measured shifts of 7 sites. So few sites make the known error itself unsure, and five of them are complex ions, which we calculated in salts of our own choice."]}, "run_times": {"this_property": ["r²SCAN single point with electric field gradients (3 atoms, 19,773 k-points): 2.1 min on 4 vCPUs (Intel Xeon).", "r²SCAN single point with electric field gradients on a coarser k-mesh as a check (3 atoms, 7,776 k-points): 82 s on 4 vCPUs (Intel Xeon).", "r²SCAN single point (3 atoms, 4,000 k-points): 32 s on 4 vCPUs (AMD EPYC).", "Together these used 16 vCPU-minutes."]}}